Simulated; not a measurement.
{"film": "amorphous Ga–Zn oxide (Ga:Zn = 1:2)", "defect": "one H in an oxygen vacancy", "series": "Single H atoms in oxygen vacancies in amorphous Ga–Zn oxide (Ga:Zn = 1:2), from site to site", "method": "Plane-wave PAW DFT in our DFT code, at the one k-point (¼, ¼, ¼) and at the film's own fixed lattice. r²SCAN found the structures, with the middle of a smooth cutoff at 330 eV in the searches and then at 540 eV. HSE06, DD-PBE0 and HISS are single points at those structures, at 510 eV. DD-PBE0 has 1/ε∞ = 0.302 of exact exchange, by the film's calculated ε∞, and HISS is a double range-separated hybrid. An even number of electrons was relaxed without spin, and then tested for a lower magnetic state in r²SCAN, but in the hybrids only at saddles with a narrow gap. \"HSE06, relaxed\" is no single point, but has each structure converged again in HSE06. At each charge DFT relaxed starting structures about the site, and for a full shell that stayed there a learned potential proposed more. The lowest form at the site was taken, which needn't be the lowest in the cell. Where hops were searched, it then settled, step by step, into any lower minimum that it reaches with its electrons kept, either over less than 0.2 eV or, if that minimum is no hop away, by a way no higher than its lowest hop. Values are for the settled form unless they say otherwise. Only forms with the H on metal were searched, and a hydroxyl beside trapped electrons may lie lower. Further electrons count as the defect's if a metal within 4.2 Å of the H has a good share of them, so their trap may be a new bond beside it. Some starts at −1 moved metals or an O by 1 to 3 Å to make room for one, and how fast such a form arises is unknown. The learned potential followed up only the first round of those starts, and only where that gave a new or lower form. A formation energy has the Fermi level at the conduction edge, counts O from ½O₂ and H from ½H₂ at rest, and has Kumagai and Oba's correction for a charge's images. A level (q/q′) is the Fermi level at which those charges tie. Levels are counted from the same method's conduction edge in the perfect cell, with its atoms at rest, so a negative one is in the gap and a positive one in the band. That edge is at Γ, from a 2×2×2 mesh. Electrons that spread over more than a quarter of the atoms are the band's, and give no value. Atoms' shares and charges, lengths and harmonic wavenumbers are r²SCAN's. A free energy adds the ideal gas and three modes for each atom that comes or goes, and no other change in the film's vibrations or edges. To see whether the glass itself had relaxed, each full shell's form was undone, with any missing O put back in the best of up to 25 holes. A form one hop away wasn't, and may include such a gain. It's the end of one of the lowest few hops, and others may end lower. In, Ga and Zn count as bonded to O within 2.65, 2.35 and 2.5 Å, and to H within 2.45, 2.2 and 2.25. A bond to O is broken or made if it passes that by 0.15 Å on both sides. Coordinates are in Å from the O, the vacant site, the H or the middle of two H.", "film's_making": "The film is modelled by 7 cubic, periodic and stoichiometric cells of 156 atoms, with no surface and no hydrogen of their own. A learned potential cooled each from a melt, at 30 K/ps from 1,900 to 700 K, at no pressure. Most compositions were cooled more slowly, but those like this one then tend to crystallise. 1 more of this film's cells was dropped for beginning to crystallise. r²SCAN relaxed the cells to zero pressure, though a cube keeps a shear stress of about 1 GPa, and aged them: it put a vacancy (neutral, and +2) or a proton at each O, or a hydride beside each metal atom, relaxed, undid that and relaxed again, and kept any form that was over 0.04 eV lower with no O–O or metal–metal bond. A wider search can still find lower ones. A sputtered or ALD film isn't made so, and its structure may differ.", "known_errors": "At 34 sites r²SCAN's search was repeated with twice the effort and another seed. Of their 60 forms, 49 kept their energy within 0.05 eV. Seven came out lower, by up to 0.4 eV (about 30% of r²SCAN's gap), and four higher, by up to 0.75. Forms in five compositions were relaxed again in cells eight times as large, in r²SCAN at the lower cutoff and with no new search. Some bare vacancies then gave their electrons to the band, and fell by 0.4 to 1.5 eV (30% of r²SCAN's gap or more), so the small cell can hold forms that a film wouldn't. They were all three neutral ones whose filled level lay within 0.3 eV of the conduction edge, three of 13 from there to 0.7, and seven of nine at +1 within 0.6, but none of 13 deeper forms. With electrons kept at the defect, 39 levels moved by 0.05 eV (root mean square; 4% of that gap), and 81 formation energies by 0.06, but 20 others, in which more than five atoms move over 0.5 Å, by 0.18 (15%). At the same structures, 16 r²SCAN levels differed in VASP by 0.04 eV, and 40 formation energies by 0.07 (root mean squares; 3 and 5% of the gap). From each method's conduction edge, 29 levels lay on average 0.57 eV higher in r²SCAN than in the RPA with G₀W₀'s edge, and 0.40 higher in HSE06 (19 and 14% of G₀W₀'s gap). DD-PBE0's and HISS's differed from the RPA's by 2 and 5% of it (root mean squares), though their gaps are 17% wider. Those tests were made before starts that rearrange the film were added at −1. With about twice the starts, that form's energy then stayed within 0.05 eV at 11 of 16 sites, fell at two, by up to 0.7 eV (about half of r²SCAN's gap), and rose at three, by up to 0.5. In cells eight times as large, 20 forms with two electrons trapped beside one H were relaxed again too. Five of the nine whose filled level lay over r²SCAN's conduction edge or within 0.3 eV of it gave them to the band, but none of 11 deeper ones. With their electrons kept, their levels moved by 0.05 eV (root mean square; 3% of r²SCAN's gap). ", "lab_check": "We found no measured thermodynamic level or formation energy of this defect in an amorphous film, so those and their trends with composition are unchecked. In crystalline ZnO, r²SCAN makes H on an O site a shallow donor, as is observed. Five of hydrogen's harmonic wavenumbers in crystalline ZnO and In₂O₃ were 5.3% from measured ones in r²SCAN (root mean square, with the stretches' anharmonicity taken out), which just misses our bar of 5%. This defect's two were 8% low and 5% high. HSE06's gap of amorphous InGaZnO₄ is 21% under measured ones, and DD-PBE0's and HISS's are 8 to 9% over.", "cell": {"atoms": "Ga24 Zn48 O84", "side_Å": 12.56, "film's_density_g/cm³": 5.14}, "site": "cell 4, site 120 (Zn4), an O that was chosen at random, apart from its cell's others", "that_O_in_the_perfect_film": {"its_metals_(and_how_many_O_each_has)": "Zn at 1.96 Å (4 O), Zn at 1.97 Å (4 O), Zn at 1.99 Å (5 O), Zn at 2.00 Å (4 O)", "Bader_charge_e": -1.29, "electron's_potential_energy_over_the_mean_at_O_eV": 0.22, "atoms_within_3.5_Å_xyz": "O 0.00 0.00 0.00; Zn -1.05 -1.44 0.82; Zn 0.19 1.52 1.23; Zn 1.86 -0.69 -0.10; Zn -0.43 -0.86 -1.76; O 2.20 0.09 1.70; O -1.79 2.16 0.58; O -1.64 -2.20 -0.83; O 1.29 -1.92 -1.74; Zn 1.07 -1.41 2.63; Zn -2.04 2.00 -1.48; O -2.95 -0.78 1.13; O 1.74 -2.55 1.13; O 1.58 2.83 0.68; O -0.30 2.54 -2.20; O -0.85 -1.92 2.65; O 3.18 0.35 -1.19; O -1.48 -0.01 -3.09"}, "cell's_gap_eV": {"r²SCAN": 1.69, "HSE06": 2.92, "DD-PBE0": 4.14, "HISS": 3.82, "HSE06, relaxed": 2.95}, "calculated_static_permittivity_in_the_correction": 10.6, "charges": [{"charge": "+1", "starting_structures": "28", "hydrogen_is": "H on metal", "hydrogen": [{"nearest_O_Å": 2.534, "its_metals": "Zn at 1.66 Å (3 O), Zn at 1.78 Å (4 O)", "Bader_charge_e": -0.45}], "from_the_chosen_site_Å": 0.3, "film's_change": {"furthest_move": "Zn by 0.72 Å", "move_over_0.5_Å": "2 Zn", "bonds_broken": "1 Zn–O", "bonds_made": "2 Zn–O"}, "atoms_within_3.5_Å_xyz": "H 0.00 0.00 0.00; Zn -0.94 -1.32 0.38; Zn 0.33 1.38 1.06; Zn 2.08 -0.92 -0.37; O 2.15 -0.04 1.34; O -1.70 2.04 0.32; Zn -0.26 -1.46 -2.54; O -1.50 -2.27 -1.16; O 1.38 -2.02 -1.78; Zn 1.06 -1.56 2.42; O -2.86 -0.85 0.78; O -0.82 -2.04 2.19; O 1.65 2.70 0.45; Zn -2.01 2.01 -1.71; O 0.27 1.53 2.97; Ga -3.20 0.97 0.64; O 1.81 -2.72 1.05; O -0.27 2.44 -2.46", "H's_wavenumbers_cm⁻¹": [1453, 844, 730], "formation_energy_eV": {"r²SCAN": 3.43, "HSE06": 3.56, "DD-PBE0": 4.09, "HISS": 4.06, "HSE06, relaxed": 3.57}, "of_which_the_images'_correction_in_r²SCAN_eV": 0.11, "to_add_for_a_free_energy_eV": {"note": "Those two gases can't be in equilibrium together. In H₂, water sets a far lower potential for O, which wasn't calculated."}}, {"charge": "0", "starting_structures": "12, of which 2 gave electrons to the conduction band", "hydrogen_is": "H on metal", "hydrogen": [{"nearest_O_Å": 2.616, "its_metals": "Zn at 1.66 Å (3 O), Zn at 1.70 Å (3 O)", "Bader_charge_e": -0.43}], "trapped_electrons": {"of_the_highest_filled_level": "Ga with 3 O has 33% (and gains 0.52 e)"}, "from_the_chosen_site_Å": 0.39, "film's_change": {"furthest_move": "O by 1.33 Å", "move_over_0.5_Å": "7 O and 6 Zn", "bonds_broken": "1 Ga–O and 5 Zn–O", "bonds_made": "1 Ga–O and 7 Zn–O"}, "trapped_electrons'_Kohn–Sham_level_eV": {"r²SCAN": -0.28, "HSE06": -0.9, "DD-PBE0": -1.96, "HISS": -1.46, "HSE06, relaxed": -0.91}, "formation_energy_eV": {"r²SCAN": 4.41, "HSE06": 4.4, "DD-PBE0": 4.49, "HISS": 4.7, "HSE06, relaxed": 4.4}}, {"charge": "−1", "starting_structures": "111, of which 34 gave electrons to the conduction band, 9 trapped their charge elsewhere in the film and 6 went to another place or bonding", "hydrogen_is": "H on metal", "hydrogen": [{"nearest_O_Å": 2.489, "its_metals": "Zn at 1.63 Å (3 O), Zn at 1.91 Å (4 O), Zn at 2.11 Å (4 O)", "Bader_charge_e": -0.43}], "trapped_electrons": {"of_the_highest_filled_level": "Ga with 3 O has 24% (and gains 0.75 e), Zn with 3 O has 19% (and gains 0.37 e)", "closest_of_those_metals": "Ga–Zn at 2.47 Å, against 3.26 in the perfect film"}, "from_the_chosen_site_Å": 0.29, "film's_change": {"furthest_move": "Zn by 1.95 Å", "move_over_0.5_Å": "5 Zn and 8 O", "bonds_broken": "1 Ga–O and 5 Zn–O", "bonds_made": "1 Ga–O and 8 Zn–O"}, "atoms_within_3.5_Å_xyz": "H 0.00 0.00 0.00; Zn -0.95 -1.27 0.37; Zn 0.42 1.46 1.15; Zn 1.85 -0.85 -0.56; O 2.15 0.06 1.26; O -1.65 2.13 0.43; Zn 1.09 -1.43 2.42; O -0.80 -1.90 2.27; O -2.89 -0.69 0.83; O 1.23 -2.07 -1.99; O 1.73 -2.54 0.92; O -1.84 -2.70 -0.43; O 1.68 2.86 0.63; Ga -3.20 1.10 0.60; O 0.36 1.53 3.06; O 3.11 0.40 -1.51; Zn -2.06 2.32 -1.60", "H's_wavenumbers_cm⁻¹": [1461, 772, 705], "trapped_electrons'_Kohn–Sham_level_eV": {"r²SCAN": -0.41, "HSE06": -1.09, "DD-PBE0": -2.15, "HISS": -1.62, "HSE06, relaxed": -1.14}, "formation_energy_eV": {"r²SCAN": 4.61, "HSE06": 4.32, "DD-PBE0": 3.91, "HISS": 4.35, "HSE06, relaxed": 4.29}, "of_which_the_images'_correction_in_r²SCAN_eV": 0.14, "to_add_for_a_free_energy_eV": {"note": "Those two gases can't be in equilibrium together. In H₂, water sets a far lower potential for O, which wasn't calculated."}}], "level_(+1/−1)_from_the_conduction_edge_eV": {"r²SCAN": 0.59, "HSE06": 0.38, "DD-PBE0": -0.09, "HISS": 0.15, "HSE06, relaxed": 0.36}, "stable_charge_at_the_conduction_edge,_before_any_hop": {"r²SCAN": "+1", "HSE06": "+1", "DD-PBE0": "−1", "HISS": "+1", "HSE06, relaxed": "+1"}, "those_methods_agree_on_it": false, "formation_energy_of_this_site's_vacancy_with_no_H,_before_any_settling_elsewhere,_by_charge_eV": {"+2": {"r²SCAN": 4.19, "HSE06": 4.56, "DD-PBE0": 5.62, "HISS": 5.44, "HSE06, relaxed": 4.59}, "0": {"r²SCAN": 3.82, "HSE06": 3.67, "DD-PBE0": 3.79, "HISS": 4.12, "HSE06, relaxed": 3.66}}, "energy_of_filling_it_from_H₂,_for_each_H,_with_electrons_at_the_conduction_edge_eV": {"from charge 0 to +1": {"r²SCAN": -0.39, "HSE06": -0.11, "DD-PBE0": 0.3, "HISS": -0.06, "HSE06, relaxed": -0.09}, "from charge +2 to +1": {"r²SCAN": -0.76, "HSE06": -1.0, "DD-PBE0": -1.52, "HISS": -1.38, "HSE06, relaxed": -1.02}}, "notes": ["At charge 0, in r²SCAN, the highest filled level lies over the conduction edge or within 0.6 eV of it, so in a larger cell the band may take its electrons.", "At charge −1, a start whose charge was trapped further off, and so doesn't count as this defect's, lay 0.1 eV lower in the search.", "At charge −1, the film doesn't go back once the defect is undone, but in r²SCAN stays 0.96 eV over where it began."], "note_on_the_runs": "A run of rough relaxations has up to four, with the time of all and the steps of the longest.", "run_times": ["rough r²SCAN relaxations of a search, in our DFT code, 79 runs (156 atoms): 64 to 3,033 s each on 4 vCPUs (AMD EPYC, AMD EPYC 9755, Intel Xeon).", "relaxations with a learned potential, and not DFT, 2 runs (156 atoms): 5 to 7 s each on one shared H100.", "r²SCAN relaxation and single point, in our DFT code, 6 runs (156 atoms): 140 to 860 s each on 8 vCPUs (AMD EPYC, AMD EPYC 9755, Intel Xeon).", "single points in HSE06, DD-PBE0, HISS, with the search for lower states, in our DFT code, 5 runs (156 atoms): 36 to 120 s each on one H100.", "HSE06 relaxation and single point, in our DFT code, 5 runs (156 atoms): 20 to 69 s each on one H100.", "r²SCAN force constants by finite differences, in our DFT code, 3 runs (156 atoms): 157 to 227 s each on 8 vCPUs (AMD EPYC, AMD EPYC 9755).", "the molecule O₂ in each method, in our DFT code (2 atoms): 43 s on one H200.", "the molecule H₂ in each method, in our DFT code (2 atoms): 42 s on one H200.", "single points in r²SCAN, HSE06, DD-PBE0, HISS, with the search for lower states, in our DFT code (156 atoms): 116 s on one H100.", "single points in HSE06, with the search for lower states, in our DFT code (156 atoms): 33 s on one H100."]}